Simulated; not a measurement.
{"formula": "YNbO4", "space_group": "C2/c", "property": "point defect", "of": {"defect": "Fe on Nb's site"}, "method": {"name": "HSE06 supercell at one k-point, with the atoms held where r²SCAN left them after a search in PBEsol, and corrected for its size", "program": "VASP 6.6.1, with our DFT code for the band gap and the permittivities, and pydefect 0.10.1 for the correction", "known_error": "Twelve levels of V to Ni in five semiconductors, none an oxide or halide, lay 0.2 eV too near the valence band on average and up to 0.75."}, "notes": ["Charges from +1 to −4 were calculated, in a supercell of 60 atoms whose images lie 9.8 Å apart. There, at one mean-value k-point, away from Γ, VASP relaxed 26 defect structures with PBEsol, and then, with r²SCAN, the best at each charge that the defect held. A relaxation stops, often at its first step in the second functional, once it is predicted to gain under 4 meV more in the first or 8 meV in the second, and that gain is counted. One that runs out of steps may have up to 50 meV left. The size correction (after Kumagai and Oba) uses a static permittivity of 13 to 30 by axis.", "Where Fe has a partly filled d or f shell, its levels are less sure, since its structures and spins are r²SCAN's, and a hybrid too can misplace such a shell.", "Only the nearest neighbours are listed, so longer bonds may be left out.", "The remaining notes are on the crystal's structure and ground state.", "In a wide-gap oxide of Ti, V, Nb, Ta, Mo or W, the gap in r²SCAN is typically 0 to 15% below the measured edge of absorption, by our tests."], "caution": "Some of these results are doubtful; see the notes after them.", "values": {"host_band_gap_eV": 5.24, "stable_charges": [1, 0, -1, -2, -3], "transition_levels": [{"charges": "+1/0", "above_valence_band_eV": 0.64, "below_conduction_band_eV": 4.6}, {"charges": "0/-1", "above_valence_band_eV": 1.43, "below_conduction_band_eV": 3.8}, {"charges": "-1/-2", "above_valence_band_eV": 1.46, "below_conduction_band_eV": 3.78}, {"charges": "-2/-3", "above_valence_band_eV": 4.52, "below_conduction_band_eV": 0.72}]}, "structure": {"cell": {"a": 7.084, "b": 10.985, "c": 5.093, "beta": 131.81}, "sites": [["Y", "4e", 0, 0.1285, 0.25], ["Nb", "4e", 0, 0.6081, 0.25], ["O", "8f", 0.1604, 0.2896, 0.6617], ["O", "8f", 0.2469, 0.4675, 0.2017]], "relaxed_in": "r²SCAN", "starting_structure": "a measured one from the Crystallography Open Database"}, "ground_state": {"method": "r²SCAN", "program": "our DFT code", "energy_above_hull_meV_per_atom": 0, "magnetic_order": "none"}, "notes_on_the_results": {"notes": ["VASP then ran HSE06 on five of the defect's structures and on the perfect cell, with the atoms held. Those are the states that were stable in r²SCAN or might become so, and the hybrid hasn't tested any other charge. The valence-band top is the perfect cell's highest level, moved by r²SCAN's step from its k-point to the true top, and the gap of 5.2 eV is HSE06's by our DFT code.", "As the Fermi level rises through the gap, the defect's charge goes from +1 to 0, then −1, then −2, then −3. (+1/0) lies 0.64 eV above the valence-band top and 4.60 eV below the conduction-band bottom. (0/−1) lies 1.43 eV above the valence-band top and 3.80 eV below the conduction-band bottom. (−1/−2) lies 1.46 eV above the valence-band top and 3.78 eV below the conduction-band bottom. (−2/−3) lies 4.52 eV above the valence-band top and 0.72 eV below the conduction-band bottom.", "Counting from the valence-band top, the study from r²SCAN's energies, in the same gap, has (+1/0) at 1.22 eV; (0/−1) at 2.05 eV; (−1/−2) at 2.10 eV; (−2/−3) at 4.71 eV.", "At a charge of −3, with four unpaired electrons and 94% of the atoms' spin on one Fe, it has 4 O at 1.93 to 2.07 Å, where Nb had 4 O at 1.85 to 1.92 Å. At a charge of −2, with five unpaired electrons and 86% of the atoms' spin on one Fe, it has 4 O at 1.87 to 1.97 Å, where Nb had 4 O at 1.85 to 1.92 Å. At a charge of −1, with four unpaired electrons and 90% of the atoms' spin on one Fe, it has 4 O at 1.79 to 1.84 Å, where Nb had 4 O at 1.85 to 1.92 Å. At a charge of 0, with three unpaired electrons and 93% of the atoms' spin on one Fe, it has 4 O at 1.71 to 1.81 Å, where Nb had 4 O at 1.85 to 1.92 Å. At a charge of +1, with two unpaired electrons and 89% of the atoms' spin on one Fe, it has 4 O at 1.66 to 1.69 Å, where Nb had 4 O at 1.85 to 1.92 Å.", "At a charge of −3, HSE06 leaves a force of 1.2 eV/Å, net of any in the perfect cell, on an atom, so that state might gain up to some tenths of an eV by relaxing.", "The charge −1 is stable by only 0.02 eV, which is within this method's error, so it may not be stable at all. In the study in r²SCAN, the last electron at a charge of −3 is bound hardly more deeply, if at all, than one that traps itself in the perfect crystal, which gains 0.65 eV with its self-interaction avoided. So it may belong or pass to the host, and that charge may not be stable. In such a compound of Nb, HSE06's gap may be too wide as well as too narrow, and the levels' depths err with it."]}, "run_times": {"this_property": ["Our DFT code, r²SCAN single point (12 atoms, 75 k-points): 4 s on 4 vCPUs (Intel Xeon).", "Our DFT code, HSE06 single point with band energies (12 atoms, 45 k-points, bands at 6 k-points): 35 s on 16 vCPUs (Intel Xeon).", "Our DFT code, r²SCAN single point with band energies (12 atoms, 128 k-points, bands at 4 k-points): 9 s on 4 vCPUs (Intel Xeon).", "Our DFT code, r²SCAN DFPT Γ-point phonons, permittivity and Born charges with their ground state (12 atoms, 75 k-points): 2.4 min on 16 vCPUs (Intel Xeon).", "pydefect, finite-size charge corrections, 30 runs: 2 to 3 s each on 4 vCPUs, summing to 63 s.", "Its runs, timed or not, include those on the perfect crystal, and the semilocal search for the defect's structures."]}}